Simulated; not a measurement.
{"what": "The passage of one B atom through hexagonal bilayer SiO₂ with no defect.", "series": ["Non-metal atoms through hexagonal bilayer SiO₂ with no defect (the atom changes)", "B atoms through openings in hexagonal bilayer SiO₂ (the opening changes)", "B atoms through sheets with no defect (the sheet changes)"], "method": "Plane-wave PAW DFT in VASP 6.6.1, with Gaussian smearing of 0.01 eV, and a correction of the energy for the cell's dipole. Structures, and every value that names no other method, are from r²SCAN+rVV10 on Γ alone, at its own lattice constant. Structures, paths and vibrations are on quicker settings (450 eV, coarser grids and softer datasets), and the values under energies are single points at 500 eV. At each minimum and top the next lower total moment was tried too. So was the next higher, if the free guest and the empty sheet have that much, if moments were opposed, or if the gap for turning a spin was under 1.2 eV. Where a low-lying state had two or more unpaired electrons on separate atoms, one start with those opposed was tried as well. The values of HSE06+D3(BJ), rev-vdW-DF2, RPBE+D3(0) are single points at those structures, from r²SCAN+rVV10's lowest spin state and any of another total within 0.4 eV, and not their own minima or saddles. D3 is added by the library dftd3, with no three-body term. The periodic cell is neutral, with one guest, and the sheet free-standing, with no substrate or field. Spin is collinear, with no spin–orbit coupling. Energies are static, with no zero-point or thermal terms, except where they say so.", "search": "The learned potential PET-MAD-S 1.6 proposed the structures: it dropped the atom on up to ten spots of each face (or of one, where they're alike) and put it at 16 random places in the sheet, all within 3.2 Å of the cell's middle, and relaxed 4 ways through, of which 2 had their minima relaxed in DFT. The minima and tops given here were then relaxed in r²SCAN+rVV10, with every atom free and the cell fixed, by our own optimiser. A hop's images were roughly relaxed across it, each with a spring to its proposed place, and its saddle was then converged with no spring. A saddle's order was tested only in the guest's own vibrations. The atom was also dropped on any of the usual sites that those lacked in r²SCAN+rVV10 itself, and straight over the potential's best landing if that lay within the sheet and no other drop had reached it. The potential disfavours an unbonded atom, so DFT also followed the way straight through the widest channel. The potential's ways were then considered only if that had a barrier of over 0.3 eV, and without their hops to or from minima over its top. The path is the lowest over all those hops, which may be joined through copies by symmetry. Hops that looked far lower than the highest weren't climbed. No path was tried on which the atom stays behind in place of one of the sheet's, or carries one away, so a lower route may exist.", "lab_check": "This kind missed its only measured barrier: r²SCAN+rVV10 gives 4.2 eV for H through flat graphene, four times the 1.0 eV that one lab infers for it (Sun et al., arXiv:1912.09220), perhaps of another process. H's binding to graphene is within 3% of a value inferred from its lifetime on graphite, and Si's bond in graphene's vacancy within 4% of its imaged length. Six of seven observed sites or moments are right. The exception is H on h-BN, which is seen on B in a thin film, and here rests unbonded. Nothing is checked for the chalcogenides, or for a barrier at a defect.", "known_errors": "The search can miss a lower path or minimum. Two random cases that were searched again, harder and from another seed, gave the same within 1 meV, which is too few to say how often. The cell's size is still untested for atoms. The other functionals are at the main one's lattice constant, so part of their spread is strain. In graphene and h-BN, RPBE gains about 0.8 eV for each Å by which the sheet's bonds lengthen in all, which can be most of a low barrier, and rev-vdW-DF2 a third of that. ", "definitions": "A minimum counts if the guest has pulled none of the sheet's atoms from its place, or else only where no other was found. A landing is the lowest such one that an atom dropped from that side relaxed into, which can lie within the sheet, or any lower one on the paths at over 2.6 Å from the middle on that side, if the way from there has the same top. A barrier is the path's top over that landing, so it leaves out the energy to get away again afterwards. The binding energy is the free atom's and the empty sheet's, less that of the deepest minimum that counts, which needn't lie on the path. A height is over the sheet's middle plane, as that lies about the atom.", "empty_sheet": {"cell": "Si28O56", "lattice_constant_A": 5.261, "faces_are_alike": true, "widest_straight_channel_radius_to_the_nuclei_A": 2.61, "cell_moment_muB": 0, "gap_between_the_cells_levels_at_Γ_eV": {"r²SCAN+rVV10": 6.09, "HSE06+D3(BJ)": 7.34}}, "free_atom_moment_muB": {"r²SCAN+rVV10": 1.0, "HSE06+D3(BJ)": 1.0, "rev-vdW-DF2": 1.0, "RPBE+D3(0)": 1.0}, "energies": {"barrier_from_above_eV": {"r²SCAN+rVV10": 0.2, "HSE06+D3(BJ)": 0.23, "rev-vdW-DF2": 0.22, "RPBE+D3(0)": 0.21}, "binding_energy_eV": {"r²SCAN+rVV10": 0.42, "HSE06+D3(BJ)": 0.37, "rev-vdW-DF2": 0.36, "RPBE+D3(0)": 0.39}, "top_over_the_free_atom_eV": {"r²SCAN+rVV10": -0.05, "HSE06+D3(BJ)": 0.01, "rev-vdW-DF2": 0.0, "RPBE+D3(0)": 0.07}, "top_over_the_deepest_minimum_eV": {"r²SCAN+rVV10": 0.37, "HSE06+D3(BJ)": 0.38, "rev-vdW-DF2": 0.36, "RPBE+D3(0)": 0.46}}, "agreement": {"barrier_from_above": "The 4 functionals span 0.030 eV (15% of r²SCAN+rVV10's value), and agree on the sign.", "binding_energy": "The 4 functionals span 0.060 eV (14% of r²SCAN+rVV10's value), and agree on the sign.", "top_over_the_free_atom": "The 4 functionals span 0.12 eV (240% of r²SCAN+rVV10's value), and differ in sign."}, "the_guest's_vibrations_per_cm": {"about": "Harmonic, and negative where imaginary. The sheet is held still, so the top's lowest, which is taken as the one along the path, can be real. Those under about 100, or 200 for H, are within the noise.", "at_the_landing_from_above": [96, 184, 187], "at_the_top": [-146, 198, 218]}, "what_zero_point_energy_would_add_to_the_barrier_eV": 0.0, "rates": {"about": "Passages a second of an atom at the upper landing, by harmonic transition-state theory with no tunnelling: the prefactor times exp(−barrier/kT). The prefactor has only the guest's own vibrations and zero-point energy, with the sheet held still and soft or imaginary modes taken as at least 50 cm⁻¹, so it's rough, by a factor of ten or more. It leaves out getting away on the far side, and the atom's leaving, pairing or etching the sheet by easier ways.", "at_25_C": {"log10_of_the_prefactor_per_s": 12.4, "log10_of_the_rate_per_s": {"r²SCAN+rVV10": 9.0, "HSE06+D3(BJ)": 8.5, "rev-vdW-DF2": 8.6, "RPBE+D3(0)": 8.8}, "spread_in_decades": 0.5}, "at_400_C": {"log10_of_the_prefactor_per_s": 12.4, "log10_of_the_rate_per_s": {"r²SCAN+rVV10": 10.9, "HSE06+D3(BJ)": 10.6, "rev-vdW-DF2": 10.7, "RPBE+D3(0)": 10.8}, "spread_in_decades": 0.2}}, "landing_from_above": {"height_A": 2.6, "nearest_neighbours_A": {"O": [2.69, 2.69, 2.69, 2.69, 2.69, 2.7], "Si": [3.2, 3.2, 3.2, 3.2, 3.2, 3.2]}, "moment_in_the_guest's_paw_sphere_muB": 0.38, "guest_bader_charge_e": -0.01, "largest_move_of_a_sheet_atom_A": 0.04, "cell_moment_muB": {"r²SCAN+rVV10": 1.0, "HSE06+D3(BJ)": 1.0, "rev-vdW-DF2": 1.0, "RPBE+D3(0)": 1.0}, "gap_between_the_cells_levels_at_Γ_eV": {"r²SCAN+rVV10": 2.11, "HSE06+D3(BJ)": 2.9}}, "deepest_minimum": {"height_A": 0.0, "nearest_neighbours_A": {"O": [2.98, 2.99, 3.0, 3.0, 3.02, 3.02], "Si": [3.42, 3.42, 3.42, 3.43, 3.43, 3.43]}, "moment_in_the_guest's_paw_sphere_muB": 0.42, "guest_bader_charge_e": 0.01, "largest_move_of_a_sheet_atom_A": 0.05, "cell_moment_muB": {"r²SCAN+rVV10": 1.0, "HSE06+D3(BJ)": 1.0, "rev-vdW-DF2": 1.0, "RPBE+D3(0)": 1.0}, "gap_between_the_cells_levels_at_Γ_eV": {"r²SCAN+rVV10": 1.56, "HSE06+D3(BJ)": 2.41}}, "top_of_the_path": {"height_A": 1.28, "nearest_neighbours_A": {"O": [2.66, 2.68, 2.72], "Si": [2.97, 2.99, 3.06, 3.09, 3.16, 3.17]}, "moment_in_the_guest's_paw_sphere_muB": 0.43, "guest_bader_charge_e": -0.03, "largest_move_of_a_sheet_atom_A": 0.08, "cell_moment_muB": {"r²SCAN+rVV10": 1.0, "HSE06+D3(BJ)": 1.0, "rev-vdW-DF2": 1.0, "RPBE+D3(0)": 1.0}, "gap_between_the_cells_levels_at_Γ_eV": {"r²SCAN+rVV10": 1.43, "HSE06+D3(BJ)": 2.24}, "energy_of_deforming_the_sheet_alone_eV": 0.05}, "held_in_the_widest_channel": {"about": "In r²SCAN+rVV10 on the quicker settings, with the atom held at the height at which that is narrowest, and all else roughly relaxed on a spring. It needn't be a minimum or a saddle.", "over_the_free_atom_eV": -0.1}, "path": {"about": "From above to below, in r²SCAN+rVV10 on the quicker settings. Energies count from the landing from above, and the images' include the smearing's entropy. Images are only roughly relaxed, on springs, and can lie a few per cent over a saddle. Of two humps in a hop that mirror each other only one was climbed.", "steps": [{"minimum_eV": 0.0, "height_A": 2.6, "nearest_neighbours_A": {"O": [2.69, 2.69, 2.69, 2.69, 2.69, 2.7], "Si": [3.2, 3.2, 3.2, 3.2, 3.2, 3.2]}}, {"hop": "climbed", "top_eV": 0.21, "images_height_A": [2.6, 2.11, 1.58, 1.28, 0.53, -0.0, -0.53, -1.29, -1.59, -2.11, -2.6], "images_eV": [0.0, 0.04, 0.16, 0.21, 0.09, -0.17, 0.09, 0.21, 0.16, 0.04, 0.0], "images_cell_moment_muB": [1.0, 1.0, 1.0, 1.0, 1.0, 1.0, 1.0, 1.0, 1.0, 1.0, 1.0], "its_dips_relaxed": [{"minimum_eV": -0.17, "height_A": 0.0, "nearest_neighbours_A": {"O": [2.99, 3.0, 3.0, 3.01, 3.01, 3.01], "Si": [3.42, 3.42, 3.43, 3.43, 3.43, 3.43]}}]}, {"minimum_eV": 0.0, "height_A": -2.6, "nearest_neighbours_A": {"O": [2.69, 2.69, 2.69, 2.69, 2.69, 2.7], "Si": [3.2, 3.2, 3.2, 3.2, 3.2, 3.2]}}]}, "structures": {"about": "Cartesian positions in Å, from r²SCAN+rVV10, of the guest and then of 24 of the sheet's atoms about its way.", "cell": [[13.154, 4.557, 0.0], [-10.523, 9.113, 0.0], [0.0, 0.0, 18.0]], "empty": ["Si 0.00 3.04 1.61", "O 0.00 3.04 0.00", "Si 0.00 3.04 -1.61", "O 1.33 2.30 2.15", "O 1.30 2.26 -2.15", "O 2.61 0.00 2.15", "O 2.65 0.00 -2.15", "O -1.30 2.26 2.15", "O -1.33 2.30 -2.15", "Si -2.63 -1.52 1.61", "O -2.63 -1.52 0.00", "Si -2.63 -1.52 -1.61", "Si 0.00 -3.04 1.61", "O 0.00 -3.04 0.00", "Si 0.00 -3.04 -1.61", "O -1.30 -2.26 2.15", "O -1.33 -2.30 -2.15", "Si -2.63 1.52 1.61", "O -2.63 1.52 0.00", "Si -2.63 1.52 -1.61", "O -2.65 0.00 2.15", "O -2.61 0.00 -2.15", "O 1.33 -2.30 2.15", "O 1.30 -2.26 -2.15"], "landing_from_above": ["B 0.00 0.00 2.60", "Si 0.00 3.04 1.61", "O 0.00 3.04 0.00", "Si 0.00 3.04 -1.61", "O 1.33 2.30 2.16", "O 1.31 2.26 -2.15", "O 2.65 0.00 2.16", "O 2.65 0.00 -2.15", "O -1.33 2.29 2.16", "O -1.33 2.30 -2.15", "Si -2.63 -1.52 1.61", "O -2.64 -1.52 0.00", "Si -2.63 -1.52 -1.61", "Si 0.00 -3.04 1.61", "O 0.00 -3.04 0.00", "Si 0.00 -3.04 -1.61", "O -1.32 -2.30 2.16", "O -1.33 -2.30 -2.14", "Si -2.64 1.52 1.61", "O -2.63 1.52 0.00", "Si -2.63 1.52 -1.61", "O -2.66 0.00 2.16", "O -2.61 0.00 -2.15", "O 1.33 -2.30 2.16", "O 1.31 -2.26 -2.15"], "deepest_minimum": ["B -0.01 0.01 0.00", "Si 0.00 3.03 1.62", "O 0.00 3.00 0.00", "Si 0.00 3.03 -1.62", "O 1.33 2.30 2.16", "O 1.33 2.30 -2.16", "O 2.63 0.00 2.17", "O 2.64 0.00 -2.16", "O -1.32 2.28 2.17", "O -1.32 2.29 -2.17", "Si -2.62 -1.51 1.62", "O -2.60 -1.50 0.00", "Si -2.62 -1.51 -1.62", "Si 0.00 -3.03 1.62", "O 0.00 -3.00 0.00", "Si 0.00 -3.03 -1.62", "O -1.32 -2.28 2.16", "O -1.32 -2.29 -2.16", "Si -2.62 1.52 1.62", "O -2.59 1.50 0.00", "Si -2.62 1.52 -1.62", "O -2.66 0.00 2.16", "O -2.65 0.00 -2.16", "O 1.33 -2.30 2.16", "O 1.32 -2.30 -2.16"], "top_of_the_path": ["B -0.10 -0.02 1.28", "Si 0.01 3.05 1.61", "O 0.01 3.07 0.00", "Si 0.00 3.04 -1.61", "O 1.34 2.32 2.15", "O 1.30 2.24 -2.14", "O 2.68 0.00 2.16", "O 2.67 0.00 -2.14", "O -1.31 2.27 2.12", "O -1.34 2.31 -2.14", "Si -2.64 -1.53 1.59", "O -2.70 -1.56 -0.01", "Si -2.64 -1.52 -1.62", "Si 0.01 -3.06 1.61", "O 0.01 -3.08 0.00", "Si 0.00 -3.04 -1.61", "O -1.30 -2.26 2.12", "O -1.34 -2.32 -2.14", "Si -2.64 1.53 1.59", "O -2.69 1.55 -0.01", "Si -2.64 1.52 -1.62", "O -2.63 0.00 2.12", "O -2.60 0.00 -2.14", "O 1.34 -2.31 2.15", "O 1.30 -2.25 -2.14"]}, "run_times": ["r²SCAN+rVV10 relaxations of the perfect sheet's unit in VASP, at eight lattice constants (12 atoms): 2,775 s on 8 vCPUs (AMD EPYC).", "r²SCAN+rVV10 relaxation in VASP, with any trials of other spin states, 10 runs (84 to 85 atoms): 387 to 8,650 s each on 16 vCPUs (AMD EPYC, Intel Xeon).", "a search for resting places and paths, by the learned potential PET-MAD-S 1.6 (85 atoms): 501 s on 8 vCPUs (Intel Xeon).", "r²SCAN+rVV10 relaxation of one image across its path, in VASP, 10 runs (85 atoms): 960 to 7,238 s each on 16 vCPUs (AMD EPYC, Intel Xeon).", "r²SCAN+rVV10 search for a saddle in VASP, with the guest's vibrations and any trials of other spin states there, 2 runs (85 atoms): 3,922 to 5,734 s each on 16 vCPUs (AMD EPYC, Intel Xeon).", "single points in VASP, with any trials of other spin states, by r²SCAN+rVV10, rev-vdW-DF2, RPBE+D3(0), 4 runs (84 to 85 atoms): 644 to 3,537 s each on 16 vCPUs (AMD EPYC).", "single points in VASP, with any trials of other spin states, by r²SCAN+rVV10, HSE06+D3(BJ), 4 runs (84 to 85 atoms): 429 to 1,761 s each on 32 vCPUs (AMD EPYC, Intel Xeon).", "single points in VASP, with any trials of other spin states, by r²SCAN+rVV10 (84 atoms): 469 s on 16 vCPUs (AMD EPYC).", "the guest's vibrations by finite differences, in r²SCAN+rVV10, in VASP (85 atoms): 1,125 s on 16 vCPUs (AMD EPYC).", "single points in VASP, with any trials of other spin states, by r²SCAN+rVV10, rev-vdW-DF2, RPBE+D3(0) (1 atoms): 471 s on 8 vCPUs (AMD EPYC).", "single points in VASP, with any trials of other spin states, by r²SCAN+rVV10, HSE06+D3(BJ) (1 atoms): 328 s on 8 vCPUs (AMD EPYC).", "single points in VASP, with any trials of other spin states, by r²SCAN+rVV10 (1 atoms): 112 s on 8 vCPUs (AMD EPYC)."]}